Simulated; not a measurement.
{"formula": "Cs2PbNb6Cl18", "space_group": "R-3", "property": "band gap", "method": {"name": "HSE06, without phonons or spin–orbit coupling, but for the values that name the coupling", "program": "dft", "known_error": "We have no test on such crystals, and in our tests on other compounds of early transition metals HSE06 was usually wider than the measured gap, mostly an edge of absorption, by 0.4 to 1.0 eV."}, "notes": ["HSE06's band edges were sought on its k-mesh, at points where the ground state's bands lie at or near their edges, and where its own levels pointed to a narrower gap. So a place that symmetry doesn't fix is usually taken from those bands, and is only rough.", "The change that spin–orbit coupling makes to the gap is from HSE06 made self-consistent with it.", "In our tests on five halides of Tl or Pb, HSE06's gap with the coupling was 0.4 to 1.0 eV narrower than the measured one.", "Coordinates of k are in the reciprocal axes of the conventional cell."], "structure": {"cell": {"a": 9.451, "c": 26.162}, "sites": [["Cs", "6c", 0, 0, 0.2771], ["Pb", "3a", 0, 0, 0], ["Nb", "18f", 0.0347, 0.1934, 0.5454], ["Cl", "18f", 0.0303, 0.2625, 0.9364], ["Cl", "18f", 0.0405, 0.2286, 0.3924], ["Cl", "18f", 0.0629, 0.2526, 0.166]], "relaxed_in": "r²SCAN+rVV10", "starting_structure": "a measured one from the Crystallography Open Database"}, "values": {"band_gap_eV": 1.58, "gap_type": "indirect", "valence_top_at": "zone-boundary point k = (0, 0, 1.5)", "conduction_bottom_at": "near k = (0.29, −0.19, 0.83)", "least_direct_gap_eV": 1.62, "least_direct_gap_at": "near k = (0, 0.2, 1)", "band_gap_with_spin_orbit_eV": 1.55, "least_direct_gap_with_spin_orbit_eV": 1.59}, "ground_state": {"method": "r²SCAN+rVV10", "program": "dft", "energy_above_hull_meV_per_atom": 0, "band_gap_eV": 1.19, "band_gap_with_spin_orbit_eV": 1.18, "magnetic_order": "none"}, "notes_on_the_results": {"notes": ["At their nearest, the two edges' k-points lie 0.25 Å⁻¹ apart."]}, "run_times": {"this_property": ["HSE06 single point with band energies, 2 runs (27 atoms): 38 s (9 k-points, bands at 3 k-points) and 70 s (25 k-points, bands at 4 k-points) on 16 vCPUs (AMD EPYC).", "HSE06+SOC single point with band energies (27 atoms, 9 k-points, bands at 3 k-points): 3.0 min on 32 vCPUs (AMD EPYC).", "Together these used 2.1 vCPU-hours."]}}